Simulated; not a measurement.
{"formula": "Sr2Ir2Ga", "space_group": "C2/c", "property": "orbital make-up of the electronic states", "method": {"name": "r²SCAN, with Löwdin's projections of the states", "program": "our DFT code", "known_error": "In our tests on 61 crystals, our DFT code and VASP agreed within 0.05 eV on a centre and 1 point on a share nine times in ten, but another choice of orbitals often changes a share by 10 to 60% of itself, and typically moves a centre by 0.1 eV, or by 0.3 for an early metal's d and 0.7 for a metal's p."}, "notes": ["Our DFT code projects the states on free atoms' orbitals, made orthogonal by Löwdin's method, and our own script averages over energy, so counts and shares are approximate.", "A shell's centre is the mean energy of the middle 80% of its filled states, over all its element's atoms, and its marks are the means around their 10% and 90% points. Its count includes its share of the bonds, so a formally empty shell has one too.", "Energies are from the Fermi level, and states are counted down to −12 eV, or −17 for Ga 4s and Ga 4p. A shell may have gaps between its marks, so its centre is a mean and needn't be a level. Weight in a distant band can pull a mark far out, and the centre too.", "Densities of states are of both spins, and are converged to about 5%, except beside narrow peaks and in dips. Those at the Fermi level are averaged over about 0.1 eV, so beside a steep edge they take in its tail.", "The rest of the states lies in shells that aren't named, such as most elements' outer s, or in no orbital, as between the atoms. Most metals' empty p shells aren't projected on, so their neighbours' counts and shares take in part of that weight.", "The empty d shell of Sr is projected on for the shares, and not for the counts.", "The d shell of Sr is wide enough to take in part of the neighbours' states, so its weight at the Fermi level can be too high.", "These states are calculated without spin–orbit coupling, which would split Ir 5d."], "values": {"filled_shells": {"Ir 5d": {"electrons_per_atom": 8.4, "centre_eV": -2.06, "lower_mark_eV": -3.5, "upper_mark_eV": -0.8}, "Ga 4s": {"electrons_per_atom": 1.4, "centre_eV": -6.4, "lower_mark_eV": -7.6, "upper_mark_eV": -1.9}, "Ga 4p": {"electrons_per_atom": 2.4, "centre_eV": -2.69, "lower_mark_eV": -4.5, "upper_mark_eV": -0.7}}, "states_at_the_fermi_level_per_eV_per_atom": 0.47, "mean_states_per_eV_per_atom_in_ranges_from_the_fermi_level": {"−1.5 to 0 eV": 0.87, "−0.3 to 0 eV": 0.72, "0 to 0.3 eV": 0.39, "0 to 1.5 eV": 0.42}, "shares_at_the_fermi_level_percent": {"Ir 5d": 45, "Ga 4p": 20, "Sr 4d": 17, "Ga 4s": 2, "the rest": 16}, "states_at_the_fermi_level_per_eV_per_atom_of_its_element": {"Sr 4d": 0.2, "Ir 5d": 0.52, "Ga 4s": 0.05, "Ga 4p": 0.46}}, "structure": {"cell": {"a": 10.042, "b": 6.056, "c": 7.723, "beta": 101.36}, "sites": [["Sr", "8f", 0.1466, 0.1382, 0.1402], ["Ir", "8f", 0.1391, 0.3521, 0.5098], ["Ga", "4e", 0, 0.5756, 0.25]], "relaxed_in": "r²SCAN", "starting_structure": "a calculated one from the Open Quantum Materials Database"}, "ground_state": {"method": "r²SCAN", "program": "our DFT code", "energy_above_hull_meV_per_atom": 7, "magnetic_order": "none"}, "notes_on_the_results": {"notes": ["Within 1.5 eV of the Fermi level the density of states, per eV and atom and averaged over about 0.1 eV, is highest (2.18) at the lower end of that range. Within 1.5 eV of the Fermi level it is lowest (0.28) at +0.50 eV."]}, "run_times": {"this_property": ["Our DFT code, r²SCAN single point with density of states, 2 runs (10 atoms, 245 k-points, 1,521-point k-mesh for the density of states): 26 to 47 s each on 16 vCPUs (AMD EPYC).", "Of these, the runs added for the analysis of the shells (methods run: r²SCAN) used 13 vCPU-minutes.", "Of these, the runs added for the analysis of the Fermi level (methods run: r²SCAN) used 6.9 vCPU-minutes.", "A calculation may also rest on runs that weren't added for it."]}}